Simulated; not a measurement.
{"formula": "Pb2(HF2)(PF6)F2", "space_group": "P-1", "property": "band gap under pressure", "method": {"name": "r²SCAN+rVV10, from cells of slightly less and more volume with the shape and atoms relaxed, at 0 K", "program": "dft", "known_error": "In our tests of r²SCAN on nine mostly stiff crystals without moments, the gap's dE/d ln V was on average 1.0 eV from the measured one and its dE/dP 7 meV per GPa, though a soft crystal's error per GPa can be many times that."}, "notes": ["Its molecules, chains or layers are only weakly bound to one another, so the modulus, and any slope per GPa, is rough.", "The slopes leave out spin–orbit coupling, which can change them.", "The remaining notes are on the crystal's structure and ground state.", "Without spin–orbit coupling, the gap in r²SCAN+rVV10 of a halide of Tl or Pb is typically about 10% too narrow.", "With spin–orbit coupling a gap in r²SCAN+rVV10 is usually too narrow, so it needn't be nearer the real one than the gap without."], "caution": "Some of these results are doubtful; see the notes after them.", "values": {"gap_slope_with_pressure_meV_per_GPa": 0.9, "gap_slope_with_log_volume_eV": -0.04, "least_direct_gap_slope_with_log_volume_eV": -0.04, "hydrostatic_bulk_modulus_GPa": 42.9}, "structure": {"cell": {"a": 4.527, "b": 4.704, "c": 8.717, "alpha": 86.41, "beta": 76.56, "gamma": 81.91}, "sites": [["Pb", "2i", 0.3289, 0.5304, 0.3093], ["P", "1a", 0, 0, 0], ["H", "1f", 0.5, 0, 0.5], ["F", "2i", 0.073, 0.1007, 0.1599], ["F", "2i", 0.1565, 0.2634, 0.9011], ["F", "2i", 0.2126, 0.5209, 0.5842], ["F", "2i", 0.3253, 0.797, 0.963], ["F", "2i", 0.392, 0.0253, 0.3936]], "relaxed_in": "r²SCAN+rVV10", "starting_structure": "a calculated one from the Materials Project"}, "ground_state": {"method": "r²SCAN+rVV10", "program": "dft", "energy_above_hull_meV_per_atom": 0, "band_gap_eV": 6.05, "band_gap_with_spin_orbit_eV": 5.39, "magnetic_order": "none"}, "notes_on_the_results": {"notes": ["With 2% less and more volume (steps of 0.02 in ln V), and the shape and atoms relaxed, the pressure changes by +0.91 and −0.80 GPa, which is a bulk modulus of 42.9 GPa. Each 1% of volume changes a by 0.30%, b by 0.31% and c by 0.30%, and the angles too.", "The r²SCAN+rVV10 gap changes by 0 meV when squeezed and by −1 meV when stretched, so dE/d ln V is −0.04 eV and dE/dP is 0.9 meV per GPa.", "The gap stays direct, so the least direct gap has nearly the same slope.", "A slope of under 1 eV in the volume is within the method's error, so even its sign is unsure."]}, "run_times": {"this_property": ["r²SCAN+rVV10 relaxation in a fixed cell, 9 runs (14 atoms, 240 k-points): from 12 s (1 step) to 42 s (6 steps) on 16 vCPUs (AMD EPYC), summing to 3.6 min.", "r²SCAN+rVV10 single point with band energies, 3 runs (14 atoms, bands at 104 k-points): from 7 s to 9 s (both of those: 60 k-points) on 16 vCPUs (AMD EPYC), summing to 24 s.", "Together these used 64 vCPU-minutes."]}}